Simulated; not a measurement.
{"formula": "Ba2Sr3Si7", "space_group": "P-62m", "property": "plasma frequency and Fermi velocity", "method": {"name": "r²SCAN", "program": "The DFT code and BoltzTraP2 26.3.1", "known_error": "In our tests on 28 metals, its plasma frequencies missed the measured ones by 13% in the median and were mostly too high, most of all in the magnets Fe and FeSn, at 1.7 and 2.6 times the measured."}, "notes": ["BoltzTraP2 interpolated the bands from 1012 irreducible k-points. The sums over the Fermi surface are at 300 K, without spin–orbit coupling. The plasma frequency is Drude's, unscreened. All electrons are taken to have one mean free path λ, which isn't calculated. Correlations that make electrons heavier are left out."], "caution": "Some of these results are doubtful; see the notes after them.", "values": {"plasma_frequency_eV": 2.28, "rms_fermi_velocity_1e5_m_per_s": 4.83, "resistivity_times_mean_free_path_1e-16_ohm_m2": 47.3, "lowest_plasma_frequency_eV": 0.79, "highest_plasma_frequency_eV": 3.79, "resistivity_times_mean_free_path_along_best_axis_1e-16_ohm_m2": 17.6, "resistivity_times_mean_free_path_along_worst_axis_1e-16_ohm_m2": 302}, "structure": {"cell": {"a": 9.428, "c": 4.145}, "sites": [["Ba", "2c", "1/3", "2/3", 0], ["Sr", "3g", 0.259, 0, 0.5], ["Si", "1a", 0, 0, 0], ["Si", "3f", 0.7422, 0, 0], ["Si", "3g", 0.6012, 0, 0.5]], "relaxed_in": "r²SCAN", "starting_structure": "a calculated one from the Open Quantum Materials Database"}, "ground_state": {"method": "r²SCAN", "program": "dft", "energy_above_hull_meV_per_atom": 4, "magnetic_order": "none"}, "notes_on_the_results": {"notes": ["The plasma frequency is 0.79 eV in the ab plane and 3.79 along c, with a root mean square of 2.28. On their own k-mesh, these sums have 0.23 states per eV and atom at the Fermi level.", "The resistivity times λ is 302 × 10⁻¹⁶ Ω m² in the ab plane and 17.6 along c, with a harmonic mean of 47.3.", "Its free electrons move almost only along one direction. Such a metal often opens a gap by a Peierls distortion, which needs a larger cell or less symmetry than the relaxation allows."]}, "run_times": {"this_property": ["r²SCAN single point with band energies (12 atoms, 250 k-points, bands at 30 k-points): 41 s on 4 vCPUs (Intel Xeon).", "r²SCAN single point with band energies, 8 runs (12 atoms, 250 k-points): from 17 s (bands at 72 k-points) to 58 s (bands at 1,012 k-points) on 16 vCPUs (AMD EPYC), summing to 3.7 min.", "BoltzTraP2, band interpolation and Boltzmann transport, 5 runs (12 atoms, 7 bands): from 3 s (30 irreducible k-points) to 13 s (1,012 irreducible k-points) on 4 vCPUs (AMD EPYC), summing to 28 s.", "Together these used 64 vCPU-minutes."]}}